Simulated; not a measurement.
{"formula": "AgAuTe", "space_group": "C2/m", "property": "Mössbauer parameters", "of": {"nucleus": "197Au"}, "method": {"name": "r²SCAN+rVV10", "program": "dft", "known_error": "Those of linear gold(I) were 11 to 38% too small, and those of square-planar gold(III) up to 1.9 mm/s off, most of all where the measured one is near zero."}, "notes": ["Spin–orbit coupling is left out, which can move the gradients at and beside Au and Te. In our tests it moved some heavy elements' by next to nothing, and Bi's in Bi₂Se₃ by over half."], "values": {"sites": {"Au": {"isomer_shift_mm_per_s": null, "quadrupole_splitting_mm_per_s": -3.48, "Vzz_1e21_V_per_m2": -32.3, "asymmetry": 0.3, "Vzz_axis": "towards a neighbouring Te"}}}, "structure": {"cell": {"a": 7.625, "b": 6.922, "c": 5.579, "beta": 99.86}, "sites": [["Ag", "4i", 0.0503, 0, 0.2596], ["Au", "4e", 0.25, 0.25, 0], ["Te", "4i", 0.3185, 0, 0.6746]], "relaxed_in": "r²SCAN+rVV10", "starting_structure": "a calculated one from the Alexandria database"}, "ground_state": {"method": "r²SCAN+rVV10", "program": "dft", "energy_above_hull_meV_per_atom": 21, "magnetic_order": "none"}, "notes_on_the_results": {"notes": ["The parameters are for atoms at rest. Velocities are for the γ ray of 77.3 keV. The splitting has the sign of eQVzz, for the ground level's tabulated quadrupole moment Q of +547 mb (Stone, IAEA, INDC(NDS)-0833, 2021).", "At Au the isomer shift comes out as +2.03 mm/s.", "By Löwdin's projections in the DFT code, Au's d orbitals hold 9.74 electrons, and dxy + dx²−y² − (dxz + dyz)/2 − dz² is +0.16, with z along the axis of Vzz. These counts move charge from anions to cations, so they compare only between sites with like neighbours, and to about 0.03 electron. A positive imbalance makes Vzz more positive, but uneven p orbitals, which aren't counted, often outweigh it.", "The isomer shift is against a source in Pt, from the density at the nucleus by a straight line that is fitted to the measured shifts of 12 sites. It misses those by nearly a fifth of their range, so the shift isn't given as a value.", "The remaining notes are on the crystal's structure and ground state.", "The crystal's relaxation began in space group P2_1/c with 12 atoms in the primitive cell, and ended within 0.03 Å of the higher symmetry of space group C2/m."]}, "run_times": {"this_property": ["r²SCAN+rVV10 single point with electric field gradients (6 atoms, 2,890 k-points): 38 s on 16 vCPUs (Intel Xeon).", "r²SCAN+rVV10 single point with electric field gradients on a coarser k-mesh as a check (6 atoms, 1,352 k-points): 1.9 min on 4 vCPUs (Intel Xeon).", "r²SCAN+rVV10 single point (6 atoms, 648 k-points): 17 s on 16 vCPUs (AMD EPYC).", "Together these used 22 vCPU-minutes."]}}